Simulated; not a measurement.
{"formula": "CsCa(N3)3·H2O", "space_group": "P-1", "property": "relaxed structure and formation energy", "method": {"name": "r²SCAN", "program": "dft", "known_error": "On compounds other than oxides and halides in our tests, it missed measured formation enthalpies by 0.06 eV per atom and volumes by 1.6% on average. Its competing phases and elements may have used one too. Put on one zero, their energies agreed within 0.13 meV per atom in nine of ten, but about one magnetic run in fifty ended in another state."}, "notes": ["The hull is built from a list of measured and predicted phases of these elements, in the same method. Most of those were relaxed by a learned potential and then loosely by DFT, which in a few left the potential's cell as it was.", "A label such as N1 counts that element's sites, in the structure's order.", "Our list of phases has no other structure of this formula, so none was compared.", "r²SCAN makes azides too stable beside N₂. In our tests without dispersion, 11 metal azides all came out below their measured formation enthalpies (Gray and Waddington, 1956, Proc. R. Soc. Lond. A 235, 106), by 0.5 to 1.1 eV for each N₃ group. So an azide can seem stable though the real one would release energy by giving off N₂.", "The gap in r²SCAN is typically 20 to 30% too narrow, by our tests."], "structure": {"cell": {"a": 6.835, "b": 7.569, "c": 8.793, "alpha": 71.24, "beta": 82.72, "gamma": 80.39}, "sites": [["Cs", "2i", 0.2424, 0.1806, 0.0956], ["Ca", "2i", 0.3097, 0.1871, 0.6], ["O", "2i", 0.1075, 0.4019, 0.7208], ["N", "2i", 0.0408, 0.8172, 0.4472], ["N", "2i", 0.1852, 0.8664, 0.4661], ["N", "2i", 0.2297, 0.6192, 0.893], ["N", "2i", 0.2559, 0.7743, 0.8705], ["N", "2i", 0.2799, 0.9313, 0.8504], ["N", "2i", 0.3077, 0.436, 0.3387], ["N", "2i", 0.3326, 0.9187, 0.4826], ["N", "2i", 0.3905, 0.5704, 0.2908], ["N", "2i", 0.4709, 0.7044, 0.2421], ["H", "2i", 0.026, 0.5419, 0.3113], ["H", "2i", 0.1565, 0.4909, 0.7612]], "relaxed_in": "r²SCAN", "before_relaxation": {"source": "a measured one from the Crystallography Open Database", "space_group": "P-1", "cell": {"a": 6.846, "b": 7.557, "c": 8.81, "alpha": 71.59, "beta": 82.8, "gamma": 81.09}, "sites": [["Cs", "2i", 0.2462, 0.1824, 0.0962], ["Ca", "2i", 0.3106, 0.1856, 0.601], ["O", "2i", 0.1099, 0.4002, 0.7204], ["N", "2i", 0.0362, 0.8173, 0.4488], ["N", "2i", 0.1836, 0.8667, 0.4661], ["N", "2i", 0.2234, 0.6209, 0.903], ["N", "2i", 0.253, 0.7771, 0.8748], ["N", "2i", 0.2757, 0.934, 0.8498], ["N", "2i", 0.3123, 0.4299, 0.3407], ["N", "2i", 0.3311, 0.9198, 0.4782], ["N", "2i", 0.3953, 0.5666, 0.2919], ["N", "2i", 0.471, 0.7014, 0.2425], ["H", "2i", 0.0341, 0.555, 0.2908], ["H", "2i", 0.1557, 0.5017, 0.759]]}}, "values": {"formation_energy_eV_per_atom": -0.383, "energy_above_hull_meV_per_atom": 206, "cohesive_energy_eV_per_atom": 4.2, "band_gap_eV": 4.5, "gap_is_direct": true, "least_direct_gap_eV": 4.5, "density_g_per_cm3": 2.49, "volume_Å3_per_atom": 15.12, "magnetic_order": "none", "dimensions_of_bonding": 3, "is_polar": false, "nearest_neighbours_Å": {"O–H": 0.98, "N–N": 1.16, "Ca–O": 2.38, "Cs–N": 3.22}, "neighbours": {"Cs": "11 N at 3.22 to 3.57 Å and 1 O at 3.35 Å [2 more N at 3.71 to 3.74 Å]", "Ca": "1 O at 2.38 Å and 6 N at 2.43 to 2.55 Å [CaON₆ pentagonal bipyramid; 4 more N at 3.28 to 3.37 Å]", "O": "2 H at 0.98 Å (106° apart), 1 Ca at 2.38 Å and 1 Cs at 3.35 Å", "N1": "1 N at 1.16 Å and 1 Ca at 2.49 Å", "N2": "2 N at 1.16 and 1.18 Å (179° apart) and 1 Cs at 3.38 Å", "N3": "1 N at 1.17 Å and 2 Cs at 3.22 and 3.33 Å", "N4": "2 N at 1.17 and 1.18 Å (179° apart) and 2 Cs at 3.35 and 3.56 Å", "N5 and N9": "1 N at 1.17 to 1.18 Å, 1 Ca at 2.43 to 2.55 Å and 2 Cs at 3.25 to 3.57 Å", "N6": "1 N at 1.18 Å, 1 Ca at 2.46 Å and 1 Cs at 3.42 Å", "N7": "1 N at 1.18 Å, 2 Ca at 2.53 Å and 1 Cs at 3.42 Å", "N8": "2 N at 1.17 and 1.18 Å (179° apart)", "H1 and H2": "1 O at 0.98 Å, facing 1 N at 1.89 to 1.97 Å (O–H···N 165 to 171°)"}, "lowest_mixture_of_other_formulas": [{"formula": "N2", "space_group": "Pa-3", "share_of_atoms": 0.457, "formation_energy_eV_per_atom": -0.016, "structure_is_from": "the Materials Project"}, {"formula": "Cs(NH3)NH2", "space_group": "Pnma", "share_of_atoms": 0.229, "formation_energy_eV_per_atom": -0.39, "structure_is_from": "the Materials Project"}, {"formula": "CsN3", "space_group": "I4/mcm", "share_of_atoms": 0.171, "formation_energy_eV_per_atom": -0.192, "structure_is_from": "the Materials Project"}, {"formula": "CaO", "space_group": "Fm-3m", "share_of_atoms": 0.143, "formation_energy_eV_per_atom": -3.219, "structure_is_from": "the Materials Project"}], "energy_above_that_mixture_meV_per_atom": 206}, "measured": ["Measured at an unlisted temperature: a = 6.846 Å, b = 7.557 Å, c = 8.810 Å, α = 71.59°, β = 82.80° and γ = 81.09° (Krischner et al., Acta Crystallographica C 39, 941, 1983; COD 2020165). The relaxed volume is 0.6% smaller. In the measured cell, the relaxed fractional coordinates put every atom but H within 0.10 Å of its measured place, and every H within 0.19 Å. A measured place of H is often rough, above all where it was found with X-rays, which hardly see H and put it too near the atom that it is bonded to."], "notes_on_the_results": {"notes": ["DFT reaches this structure both by itself and after a learned potential has taken the relaxation's first steps. No distortion of lower symmetry was looked for, except any that an order of spins or orbitals brings, so the crystal may be unstable against one.", "Through its 1 O and 6 N, Ca shares an edge with 1 Ca. That count leaves out Cs.", "The formation energy is relative to bcc Cs, fcc Ca, O₂ molecules, N₂ molecules and H₂ molecules.", "The relaxed crystal is itself among the listed phases, one from the Materials Project, and the Materials Project or the COD lists a sample in its space group.", "No moments survive from a start with parallel spins.", "The band gap is direct, at the zone-boundary point k = (0.5, 0.5, 0). The conduction bands are as low at a point near k = (0.5, 0.43, 0.23), to within 0.01 eV. Here k is in the reciprocal axes of the conventional cell."]}, "run_times": {"relaxation_and_ground_state": ["The learned potential PET-MAD, first guess at the structure, which DFT may not use (28 atoms): 15 s on 4 vCPUs (Intel Xeon).", "r²SCAN single point, 2 runs (28 atoms, 24 k-points, spin-polarised): 20 to 32 s each on 4 vCPUs (Intel Xeon).", "r²SCAN single point (28 atoms, 100 k-points): 11 s on 16 vCPUs (AMD EPYC).", "r²SCAN relaxation (28 atoms, 24 k-points, 6 steps): 4 s on one H100 GPU.", "r²SCAN relaxation (28 atoms, 18 k-points, 8 steps): 16 s on 4 vCPUs (AMD EPYC 9R45).", "r²SCAN single point with band energies, 2 runs (28 atoms, 24 k-points): 15 s (bands at 114 k-points) and 17 s (bands at 52 k-points) on 16 vCPUs (AMD EPYC).", "Together these used 17 vCPU-minutes and 4 s of an H100."]}}